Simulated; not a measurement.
{"formula": "IrP3O9", "space_group": "P-1", "property": "effective masses", "method": {"name": "r²SCAN without spin–orbit coupling or phonons, as the bare bands' conductivity masses, averaged over each edge's carriers at 300 K", "program": "The DFT code and BoltzTraP2 26.3.1"}, "notes": ["A carrier's mass is the harmonic mean over directions.", "The distance to the next band is the least at one k-point, among the states within 0.1 eV of the edge.", "Spin–orbit coupling on its heavy atoms can change the masses markedly.", "Values are capped at 50 mₑ. A heavier mass is only rough, and the interpolation's noise can make it far too light.", "Coordinates of k are in the reciprocal axes of the conventional cell.", "The remaining notes are on the crystal's structure and ground state.", "In our tests on compounds of Rh, Ir, Pd, Pt or Au with oxygen or a halogen, the gap in r²SCAN was typically 30 to 50% narrower than HSE06's, which may itself be too wide.", "With spin–orbit coupling a gap in r²SCAN is usually too narrow, so it needn't be nearer the real one than the gap without."], "caution": "Some of these results are doubtful; see the notes after them.", "values": {"electron_mass_mₑ": 3.2, "electron_masses_by_direction_mₑ": {"at 15° from [111]": 2.1, "at 18° from a": 3.5, "at 19° from b": 5.9}, "electron_density_of_states_mass_mₑ": 3.0, "effective_density_of_conduction_states_at_300_K_per_cm3": 1.3e+20, "conduction_bottom_at": "zone-boundary point k = (0, 0.5, −0.5)", "distance_to_the_next_conduction_band_eV": 0.11, "hole_mass_mₑ": 4.8, "hole_masses_by_direction_mₑ": {"along [011]": 1.6, "at 26° from a": "over 50", "at 22° from [11−1]": "over 50"}, "hole_density_of_states_mass_mₑ": 12, "effective_density_of_valence_states_at_300_K_per_cm3": 1e+21, "valence_top_at": "zone-boundary point k = (0.5, −0.5, 0.5)", "distance_to_the_next_valence_band_eV": 0.06}, "structure": {"cell": {"a": 5.012, "b": 7.053, "c": 10.382, "alpha": 98.48, "beta": 92.13, "gamma": 92.15}, "sites": [["Ir", "1a", 0, 0, 0], ["Ir", "1g", 0, 0.5, 0.5], ["P", "2i", 0.2363, 0.3076, 0.2303], ["P", "2i", 0.4767, 0.0478, 0.8202], ["P", "2i", 0.4997, 0.3349, 0.6411], ["O", "2i", 0.0858, 0.2925, 0.3505], ["O", "2i", 0.0904, 0.2688, 0.1003], ["O", "2i", 0.1873, 0.0789, 0.8429], ["O", "2i", 0.2042, 0.3538, 0.6254], ["O", "2i", 0.3297, 0.8779, 0.0689], ["O", "2i", 0.3385, 0.6613, 0.4769], ["O", "2i", 0.3807, 0.5133, 0.2387], ["O", "2i", 0.452, 0.8608, 0.3062], ["O", "2i", 0.485, 0.1721, 0.2305]], "relaxed_in": "r²SCAN", "starting_structure": "a calculated one from the Materials Project"}, "ground_state": {"method": "r²SCAN", "program": "dft", "energy_above_hull_meV_per_atom": 0, "magnetic_order": "none"}, "notes_on_the_results": {"notes": ["Holes, whose edge lies at the zone-boundary point k = (0.5, −0.5, 0.5): 1.65 mₑ along [011], 70 at 26° from a and 130 at 22° from [11−1], with a harmonic mean of 4.77. Their density-of-states mass, with all bands and valleys, is 12.0 mₑ. At the edge's own wavevector, the next band lies 0.17 eV lower. Among the states within 0.1 eV of the edge, that vertical distance falls to about 0.06 eV."], "on_the_method": {"known_error": "We have no test on bands as narrow as its electrons' and holes', whose masses depend strongly on the functional, and whose real carriers often hop as small polarons."}}, "run_times": {"this_property": ["r²SCAN single point with band energies, 5 runs (26 atoms, 30 k-points): from 10 s (bands at 71 k-points) to 28 s (bands at 320 k-points) on 16 vCPUs (AMD EPYC), summing to 1.8 min.", "r²SCAN single point with band energies (26 atoms, 30 k-points, bands at 1 k-point): 16 s on 4 vCPUs (AMD EPYC).", "BoltzTraP2, band interpolation and Boltzmann transport (26 atoms, 9 bands, 607 irreducible k-points): 7 s on 4 vCPUs (AMD EPYC).", "Together these used 30 vCPU-minutes."]}}